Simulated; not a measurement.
{"formula": "La3SnAs", "space_group": "Pnma", "property": "relaxed structure and formation energy", "method": {"name": "r²SCAN+rVV10", "program": "dft", "known_error": "On compounds with a large volume per atom in our tests, it missed measured formation enthalpies by 0.06 eV per atom and volumes by 1.7% on average. Its competing phases and elements may have used any of our builds. Put on one zero, their energies agreed within 0.13 meV per atom in nine of ten, but about one magnetic run in fifty ended in another state."}, "notes": ["A learned potential took the relaxation's first steps, and DFT finished it. No distortion of lower symmetry was looked for, except any that an order of spins or orbitals brings, so the crystal may be unstable against one.", "The values with spin–orbit coupling rest on a further run, with no atom moved and the spins started along c. All the others leave it out.", "The hull is built from a list of measured and predicted phases of these elements, in the same method. Most of those were relaxed by a learned potential and then loosely by DFT, which in a few left the potential's cell as it was.", "The states at the Fermi level are averaged over about 0.1 eV.", "A label such as La1 counts that element's sites, in the structure's order.", "Our list of phases has no other structure of this formula, so none was compared."], "caution": "Some of these results are doubtful; see the notes after them.", "values": {"formation_energy_eV_per_atom": -1.145, "energy_above_hull_meV_per_atom": 45, "cohesive_energy_eV_per_atom": 4.99, "band_gap_eV": 0.0, "states_at_fermi_level_per_eV_per_atom": 0.67, "unenhanced_sommerfeld_coefficient_mJ_per_K2_per_mol_of_atoms": 1.59, "density_g_per_cm3": 6.34, "volume_Å3_per_atom": 31.96, "magnetic_order": "ferromagnetic", "kind_of_order_is_decided_in_this_method": false, "net_moment_μB_per_formula_unit": 0.88, "formation_energy_with_spin_orbit_eV_per_atom": -1.148, "band_gap_with_spin_orbit_eV": 0.0, "states_at_fermi_level_with_spin_orbit_per_eV_per_atom": 0.67, "dimensions_of_bonding": 3, "is_polar": false, "nearest_neighbours_Å": {"La–As": 2.93, "La–Sn": 3.38}, "neighbours": {"La1": "3 As (1 at 3.01 and 2 at 3.07 Å), 2 Sn at 3.52 and 3.53 Å and 5 La (2 at 3.84, 1 at 3.96 and 2 at 3.97 Å)", "La2": "2 As at 3.01 Å (99° apart), 3 Sn (2 at 3.38 and 1 at 3.97 Å) and 5 La (2 at 3.45, 1 at 3.96 and 2 at 3.97 Å) [1 more As at 3.89 Å]", "La3": "1 As at 2.93 Å, 4 Sn at 3.38 Å and 2 La at 3.84 Å", "Sn": "9 La (8 at 3.38 to 3.53 and 1 at 3.97 Å)", "As": "6 La (1 at 2.93, 3 at 3.01 and 2 at 3.07 Å) [AsLa₆ octahedron, angles 81 to 103°]"}, "lowest_mixture_of_other_formulas": [{"formula": "La2Sn", "space_group": "Pnma", "share_of_atoms": 0.6, "formation_energy_eV_per_atom": -0.76, "structure_is_from": "Alexandria"}, {"formula": "LaAs", "space_group": "Fm-3m", "share_of_atoms": 0.4, "formation_energy_eV_per_atom": -1.834, "structure_is_from": "the Materials Project"}], "energy_above_that_mixture_meV_per_atom": 45}, "structure": {"cell": {"a": 8.683, "b": 4.575, "c": 16.091}, "sites": [["La", "4c", 0.0177, 0.25, 0.1086], ["La", "4c", 0.1391, 0.25, 0.5288], ["La", "4c", 0.3217, 0.25, 0.7792], ["Sn", "4c", 0.4014, 0.25, 0.1818], ["As", "4c", 0.1932, 0.25, 0.9473]], "relaxed_in": "r²SCAN+rVV10", "before_relaxation": {"source": "a calculated one from the Alexandria database", "space_group": "Pnma", "cell": {"a": 8.726, "b": 4.601, "c": 15.939}, "sites": [["La", "4c", 0.0197, 0.25, 0.1099], ["La", "4c", 0.1418, 0.25, 0.5229], ["La", "4c", 0.3248, 0.25, 0.7789], ["Sn", "4c", 0.4006, 0.25, 0.1789], ["As", "4c", 0.1855, 0.25, 0.9445]]}}, "notes_on_the_results": {"notes": ["A rougher run with slight opposed spins ended close enough in energy to parallel spins that those may not be the lowest, so the kind of order isn't decided.", "Through its 3 As, La1 shares edges with 3 La, and corners with 9 La (La–As–La 82 to 172°). Through its 2 As, La2 shares an edge with 1 La, and corners with 8 La (La–As–La 82 to 170°). Through its 1 As, La3 shares corners with 5 La (La–As–La 88 to 172°). That count leaves out Sn.", "The formation energy is relative to double hcp La, grey Sn and grey As.", "DFT often gives a metal weak moments that the real one lacks, so this one's may not be real."]}, "run_times": {"relaxation_and_ground_state": ["The learned potential PET-MAD, first guess at the structure, which DFT may not use (20 atoms): 11 s on 4 vCPUs (AMD EPYC).", "r²SCAN+rVV10 single point (20 atoms, 16 k-points, spin-polarised): 63 s on 4 vCPUs (Intel Xeon).", "r²SCAN+rVV10 single point, 12 runs (20 atoms): from 16 s (60 k-points, light settings) to 1.9 min (60 k-points, spin-polarised, light settings) on 16 vCPUs (Intel Xeon), summing to 10 min.", "r²SCAN+rVV10 relaxation, 2 runs (20 atoms, 64 k-points): 46 s (6 steps) and 5.8 min (spin-polarised, 7 steps) on 16 vCPUs (Intel Xeon).", "r²SCAN+rVV10 single point with band energies (20 atoms, 162 k-points, bands at 102 k-points, spin-polarised): 3.3 min on 16 vCPUs (Intel Xeon).", "r²SCAN+rVV10 single point with density of states (20 atoms, 32 k-points, 256-point k-mesh for the density of states, spin-polarised): 1.7 min on 16 vCPUs (Intel Xeon).", "r²SCAN+rVV10+SOC single point with density of states (20 atoms, 32 k-points, 256-point k-mesh for the density of states): 5.0 min on 16 vCPUs (Intel Xeon).", "Together these used 7.3 vCPU-hours."]}}